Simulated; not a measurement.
{"formula": "RbAgThSe3", "space_group": "Cmcm", "property": "lattice thermal conductivity", "of": {"temperature_K": 300}, "method": {"name": "the phonons' Boltzmann equation with three-phonon, four-phonon and isotope scattering, and wave-like tunnelling between branches, on forces from r²SCAN+rVV10", "program": "The DFT code, phono3py 4.13 and FourPhonon 1.3, with our own scripts for the force constants", "known_error": "In our test of r²SCAN near 300 K on 44 crystals that are bonded in three dimensions, it lay typically 13% above single crystals' measured values and 50% above polycrystals', and one in ten was off by a factor of 2."}, "notes": ["The crystal is taken as perfectly ordered, and any mixing of its elements on one kind of site, as in a solid solution, would usually lower the conductivity, and greatly if their masses differ widely.", "The conductivity is a mean over directions, for the perfect lattice as it is at 0 K, whether or not that survives to this temperature.", "The force constants were fitted to the forces in 118 randomly displaced supercells, with Born charges found by perturbation theory with r²SCAN.", "The strongest bonds set the cubic forces' share, which says little of a loosely held atom.", "The carriers' medians are weighted by the heat that each mode carries, and that of the free path needn't be the product of the other two. These medians follow whichever modes still carry the heat, so more scattering can raise them.", "The carriers' speed along a direction is only its part that way, and the figures that name no direction are of the mean.", "Branches are counted from the lowest at each wavevector.", "The phonons' mesh has 750 wavevectors, and a listed mode's share of the heat is that of all its equivalent wavevectors together. The modes nearest Γ also stand for the longer waves that the mesh misses, so their shares, and those of the lowest frequencies, depend on the mesh. The four-phonon rates are sampled at random, so the lifetime and share of a mode that is scattered mostly that way can be far off.", "Tunnelling between branches is in the conductivity, and is left out of the shares of the heat and of the medians.", "An element's sites are numbered in the order in which the structure lists them.", "Wavevectors q are in the reciprocal axes of the conventional cell. After ≡ comes the shortest equivalent one.", "The vibrations are calculated without spin–orbit coupling, which can shift them with such heavy atoms.", "The remaining notes are on the crystal's structure and ground state.", "r²SCAN+rVV10 puts Cu's and Ag's filled d levels too high, so such a compound's gap is typically 0.6 to 1.1 eV too narrow, and can close."], "values": {"conductivity_W_per_m_K": 1.6, "conductivity_by_axis_W_per_m_K": {"a": 2.3, "b": 0.57, "c": 1.8}, "isotopically_pure_conductivity_W_per_m_K": 1.6, "conductivity_in_100_nm_grains_W_per_m_K": 1.2, "conductivity_by_axis_within_one_100_nm_grain_W_per_m_K": {"a": 1.7, "b": 0.42, "c": 1.4}, "frequency_below_which_heat_is_carried_in_100_nm_grains_cm-1": {"50%": 38, "90%": 90}, "percent_of_heat_by_the_lowest_three_branches_in_100_nm_grains": 55, "lattice_thermal_diffusivity_mm2_per_s": 1.1, "isochoric_heat_capacity_MJ_per_m3_K": 1.37, "heat_carriers": {"median_free_path_nm": 22, "median_speed_km_per_s": 1.5, "median_lifetime_ps": 14, "percent_of_heat_capacity_that_carries_half_the_heat": 1.4}, "heat_carriers_along_the_best_direction": {"median_speed_km_per_s": 1.3, "median_lifetime_ps": 13, "percent_of_heat_capacity_that_carries_half_the_heat": 1.1}, "heat_carriers_along_the_worst_direction": {"median_speed_km_per_s": 1.0, "median_lifetime_ps": 22, "percent_of_heat_capacity_that_carries_half_the_heat": 0.27}, "frequency_below_which_heat_is_carried_cm-1": {"50%": 33, "90%": 76}, "percent_of_heat_by_frequency_cm-1": {"0 to 20": 21, "20 to 30": 23, "30 to 40": 20, "40 to 50": 14, "50 to 60": 5, "60 to 70": 3, "70 to 80": 3, "80 to 90": 2, "90 to 100": 3, "over 100": 5}, "percent_of_heat_by_branch": {"1": 16, "2": 22, "3": 27, "4": 9, "5": 6, "6": 1, "7 to 36": 19}, "modes_that_carry_the_most_heat": [{"branch": 3, "at": "q = (1/15, 0, 0)", "equivalent_wavevectors": 2, "frequency_cm-1": 18, "speed_km_per_s": 3.4, "lifetime_ps": 100, "percent_of_heat": 4.5}, {"branch": 2, "at": "q = (1/15, 0, 1/5)", "equivalent_wavevectors": 4, "frequency_cm-1": 18, "speed_km_per_s": 2.2, "lifetime_ps": 74, "percent_of_heat": 2.7}, {"branch": 3, "at": "q = (0, 0, 1/5)", "equivalent_wavevectors": 2, "frequency_cm-1": 23, "speed_km_per_s": 3.5, "lifetime_ps": 41, "percent_of_heat": 2.4}, {"branch": 3, "at": "q = (1/15, 1/5, 1/5)", "equivalent_wavevectors": 8, "frequency_cm-1": 28, "speed_km_per_s": 3.1, "lifetime_ps": 20, "percent_of_heat": 2.4}, {"branch": 3, "at": "q = (1/15, 0, 1/5)", "equivalent_wavevectors": 4, "frequency_cm-1": 27, "speed_km_per_s": 3.2, "lifetime_ps": 30, "percent_of_heat": 2.3}, {"branch": 2, "at": "q = (1/15, 1/5, 1/5)", "equivalent_wavevectors": 8, "frequency_cm-1": 20, "speed_km_per_s": 2.1, "lifetime_ps": 32, "percent_of_heat": 1.8}, {"branch": 3, "at": "q = (0, 1/5, 1/5)", "equivalent_wavevectors": 4, "frequency_cm-1": 24, "speed_km_per_s": 3.4, "lifetime_ps": 21, "percent_of_heat": 1.7}, {"branch": 3, "at": "q = (1/15, 1/5, 0)", "equivalent_wavevectors": 4, "frequency_cm-1": 21, "speed_km_per_s": 3.1, "lifetime_ps": 23, "percent_of_heat": 1.4}], "heat_capacity_weighted_anharmonic_linewidth_percent_of_frequency": 2.3, "cubic_forces_at_classical_thermal_displacements_percent_of_harmonic": 23, "four_phonon_percent_of_heat_carrying_phonons_scattering": 16, "tunnelling_percent_of_conductivity": 6}, "structure": {"cell": {"a": 4.315, "b": 14.827, "c": 11.043}, "sites": [["Rb", "4c", 0, 0.2537, 0.25], ["Ag", "4c", 0, 0.5389, 0.25], ["Th", "4a", 0, 0, 0], ["Se", "4c", 0, 0.9324, 0.25], ["Se", "8f", 0, 0.3704, 0.5467]], "relaxed_in": "r²SCAN+rVV10", "starting_structure": "a calculated one from the Open Quantum Materials Database"}, "ground_state": {"method": "r²SCAN+rVV10", "program": "dft", "energy_above_hull_meV_per_atom": 0, "magnetic_order": "none"}, "notes_on_the_results": {"notes": ["The conductivity would be 20% higher without four-phonon scattering, and 1% lower in the relaxation-time approximation.", "Our own correction for the longest sound waves, which phono3py's mesh samples poorly, gives 10% of the conductivity.", "The grains' walls are taken to scatter every phonon. The conductivity in grains includes 0.09 W/(m K) of tunnelling, which was calculated again with the walls' scattering added to the modes' widths. The values by axis within one grain include tunnelling.", "Tunnelling isn't calculated again for the mean values without four-phonon scattering and with one isotope of each element, but is held at 0.09 W/(m K).", "By the fitted force constants, the lowest optical mode at Γ is 40 cm⁻¹, with 48% of its kinetic energy on Th, 33% on Se (28% on Se2) and 18% on Rb; and the lowest mode of the waves that double the cell, at the zone-boundary point q = (1, 0, 0) ≡ (0, 1, 0), is 20 cm⁻¹, moving the atoms mostly along c, with 43% of its kinetic energy on Th, 37% on Se (24% on Se2 and 14% on Se1) and 17% on Ag. Under 40 cm⁻¹ the fit can be off by tens of cm⁻¹, and can hide a weak instability. A mode can be low because its atoms are heavy, so these shares needn't show which atom is held most loosely.", "A separate calculation of its harmonic spectrum, by frozen waves, found no imaginary mode at its own wavevectors."]}, "run_times": {"this_property": ["Drawing of randomly displaced supercells: 1 s on 4 vCPUs (Intel Xeon).", "r²SCAN+rVV10 single point, 122 runs: from 9 s (36 atoms, 2×2×2 k-mesh) to 69 s (60 atoms, 6 k-points) on 16 vCPUs, summing to 51 min.", "r²SCAN DFPT permittivity and Born charges with their ground state (12 atoms, 40 k-points, further k-points of its own for the field's response): 32 s on 16 vCPUs (AMD EPYC).", "phono3py and FourPhonon, phonon Boltzmann transport with three-phonon scattering and randomly sampled four-phonon processes, after a fit of force constants to given forces (12 atoms, 750 three-phonon q-points): 3.8 min on 16 vCPUs (AMD EPYC).", "Together these used 15 vCPU-hours."]}}